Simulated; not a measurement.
{"formula": "CdZnTe2", "space_group": "I-42d", "property": "point defect", "of": {"defect": "Te on Zn's site"}, "method": {"name": "r²SCAN+rVV10 supercell at one k-point, searched from several starting structures in PBEsol, corrected for its size, and set against HSE06's band edges", "program": "VASP 6.6.1, with our DFT code for the band edges and the permittivity, and pydefect 0.10.1 for the correction", "known_error": "This sort of defect wasn't checked systematically, but donors' levels deeper than 0.1 eV were 0.4 eV from measured ones on average, and anion vacancies' 0.6 eV; formation energies were 0.5 eV off for Schottky and Frenkel pairs, nearly all in halides, and a like calculation of neutral oxygen vacancies was 0.8 eV off."}, "notes": ["Charges from +4 to −2 were calculated, in a supercell of 48 atoms whose images lie 11.8 Å apart. There, at one mean-value k-point, away from Γ, VASP relaxed 22 defect structures with PBEsol, and then, with r²SCAN+rVV10, the best at each charge that the defect held. A relaxation stops, often at its first step in the second functional, once it is predicted to gain under 4 meV more in the first or 8 meV in the second, and that gain is counted. One that runs out of steps may have up to 50 meV left. The size correction (after Kumagai and Oba) uses a static permittivity of 10.4 to 10.6 by axis.", "The remaining notes are on the crystal's structure and ground state.", "Only estimates put some other structures of this formula higher, so one may still be lower. They rest partly on a stored DFT result in VASP's r²SCAN+rVV10, shifted by a fit to the scale of our DFT code's r²SCAN+rVV10, and partly on a structure that a learned potential relaxed, and DFT didn't.", "The gap in r²SCAN+rVV10 is typically 20 to 30% too narrow, by our tests.", "With spin–orbit coupling a gap in r²SCAN+rVV10 is usually too narrow, so it needn't be nearer the real one than the gap without."], "caution": "Some of these results are doubtful; see the notes after them.", "structure": {"cell": {"a": 6.321, "c": 12.476}, "sites": [["Cd", "4a", 0, 0, 0], ["Zn", "4b", 0, 0, 0.5], ["Te", "8d", 0.2745, 0.25, 0.125]], "relaxed_in": "r²SCAN+rVV10", "starting_structure": "a calculated one from the Materials Project"}, "values": {"host_band_gap_eV": 1.88, "stable_charges": [2, 1, 0, -1, -2], "transition_levels": [{"charges": "+2/+1", "above_valence_band_eV": 0.14, "below_conduction_band_eV": 1.74}, {"charges": "+1/0", "above_valence_band_eV": 0.5, "below_conduction_band_eV": 1.38}, {"charges": "0/-1", "above_valence_band_eV": 1.34, "below_conduction_band_eV": 0.54}, {"charges": "-1/-2", "above_valence_band_eV": 1.4, "below_conduction_band_eV": 0.48}], "formation_energy_with_fermi_level_at_valence_band_top_eV": {"+2": 1.04, "+1": 1.18, "0": 1.69, "-1": 3.02, "-2": 4.43}, "formation_energy_with_fermi_level_in_mid_gap_eV": 1.69, "growth_for_these_energies": {"favours_the_defect": "most", "chemical_potentials_from_elements_at_0_K_eV": {"Te": 0.0, "Zn": -1.07}, "in_equilibrium_with": ["elemental Te", "solid CdTe from the Materials Project"]}, "opposite_growth": {"chemical_potentials_from_elements_at_0_K_eV": {"Te": -1.03, "Zn": -0.04}, "in_equilibrium_with": ["elemental Cd", "solid ZnTe from the Materials Project"], "adds_to_formation_energy_eV": 2.07}, "unpaired_electrons": {"+2": 0, "+1": 1, "0": 0, "-1": 1, "-2": 0}, "capture_of_a_carrier": {"charge_before": -1, "captures": "hole", "zero_phonon_line_eV": 1.34, "relaxation_energy_eV": 0.66, "mean_phonon_energy_meV": 8, "huang_rhys_factor": 78.2, "classical_barrier_to_nonradiative_capture_eV": 0.17, "emission_peak_if_radiative_eV": 0.67, "emission_width_at_300_K_eV": 0.44}}, "ground_state": {"method": "r²SCAN+rVV10", "program": "our DFT code", "energy_above_hull_meV_per_atom": 4, "magnetic_order": "none"}, "notes_on_the_results": {"notes": ["Aligned by the mean electrostatic potential, HSE06's valence-band top lies 0.24 eV below r²SCAN+rVV10's, and its conduction-band bottom 0.20 eV above r²SCAN+rVV10's, whose gap is 1.44 eV with the supercell's settings. These values leave out spin–orbit coupling, which narrows the ground state's gap by 0.26 eV. Unless it is said below, a deep level stays put while those edges move, so its depth changes by that edge's shift.", "At a charge of +2, it has 4 Te at 2.94 Å, where Zn had 4 Te at 2.64 Å. At a charge of +1, with one unpaired electron and 83% of the atoms' spin on two Te, it has 4 Te at 2.90 to 3.31 Å, where Zn had 4 Te at 2.64 Å, and lies 0.7 Å off the site. At a charge of 0, it has 3 Te at 2.88 to 2.93 Å, where Zn had 4 Te at 2.64 Å (of which 1 Te is now 3.62 Å away), and lies 1.0 Å off the site. At a charge of −1, with one unpaired electron and 75% of the atoms' spin on two Te, it has 3 Te at 2.85 to 3.27 Å and 1 Cd at 3.01 Å, where Zn had 4 Te at 2.64 Å (of which 1 Te is now 3.69 Å away), and lies 1.4 Å off the site, and one Te atom has moved 1.2 Å away from the defect's site. At a charge of −2, it has 2 Te at 2.85 to 3.12 Å and 2 Cd at 2.92 to 2.95 Å, where Zn had 4 Te at 2.64 Å (of which 2 Te are now 3.68 to 3.75 Å away), and lies 1.7 Å off the site, and one Te atom has moved 1.5 Å away from the defect's site.", "These energies put the crystal 4 meV per atom above its competing phases of other formulas, which is within the functional's error, so it is taken as level with them, which narrows the chemical potentials' range or fixes them.", "At a charge of −1 the defect can capture a hole from the valence-band top, which frees 1.34 eV. The atoms then move, by 17.3 amu^½ Å in mass-weighted distance, and give 0.66 eV to phonons, so the emission peaks at 0.67 eV. Of that relaxation, 0.05 eV is the correction for the cell's size, mostly for the ions' polarisation beyond it. The motion and its forces are only those within the cell. By the forces that set off that motion, the phonons' mean energy is 8 meV, and so the Huang–Rhys factor is 78. That makes the band 0.18 eV wide at half its height in the cold, and 0.44 eV at 300 K. The two states' parabolas cross 0.17 eV up, which is the classical barrier to capture without light. Any error in HSE06's gap passes into these energies. Stiff modes rule the phonons' mean energy, so the Huang–Rhys factor is a lower bound. In our tests in GaN, this method's emission peaks were 0.15 to 0.9 eV too low.", "That near the valence-band top, and at so high a charge, (+2/+1) may not lie in the gap at all, given the error of the correction for the cell's size.", "The level (+2/+1) lies inside r²SCAN's own valence band, and would leave the gap if it moved with that edge to HSE06's. The charge −1 is stable by only 0.03 eV, which is within this method's error, so it may not be stable at all. Only the nearest neighbours are listed, so longer bonds may be left out."]}, "run_times": {"this_property": ["Our DFT code, r²SCAN single point, 2 runs (8 atoms): 7 s (36 k-points) and 10 s (147 k-points) on 4 vCPUs (AMD EPYC).", "Our DFT code, r²SCAN single point with band energies, 3 runs (8 atoms): from 8 s (36 k-points, bands at 3 k-points) to 14 s (36 k-points, bands at 39 k-points) on 4 vCPUs, summing to 34 s.", "Our DFT code, HSE06 single point (8 atoms, 75 k-points): 38 s on 16 vCPUs (AMD EPYC).", "Our DFT code, r²SCAN DFPT Γ-point phonons, permittivity and Born charges with their ground state (8 atoms, 5×5×5 k-mesh, 7×7×7 k-mesh for the density and further k-points of its own for the field's response): 1.8 min on 16 vCPUs (AMD EPYC).", "pydefect, finite-size charge corrections, 22 runs: 1 to 3 s each on 4 vCPUs, summing to 44 s.", "Its runs, timed or not, include those on the perfect crystal, and any on an element, but not those behind its hull of competing phases."]}}